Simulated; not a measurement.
{"formula": "Cu3SnF8", "space_group": "C222", "property": "surface energy and work function", "of": {"face": "(1 0 1)", "termination": "F (out of CuF2), with CuF (out of CuF2) at 1.84 Å and CuSnF4 at 1.95 Å beneath it as cut"}, "method": {"name": "r²SCAN on a slab", "program": "dft", "known_error": "In our r²SCAN tests on four faces of Fe and Ni, work functions were 0.25 to 1.0 eV too low, and Fe's mean surface energy matched measurement; other magnets' are untested."}, "notes": ["The slab was started in the crystal's magnetic order, and no other was tried at the face.", "The surface stress is rough: in our test on one face of a metal, it went from 0.8 to 1.9 N/m with the mesh and the thickness.", "The moments are sizes, for each element's outermost atoms, however deep those lie. Each is within a sphere whose radius is about 0.4 of its atom's shortest bond, so a change in that bond at the face changes the value by that alone.", "The cut isn't flat, but goes round some atoms.", "The cut breaks 12.0 Cu–F (2.04 to 2.33 Å) bonds per nm², for the two new faces together.", "The slab is bare and stoichiometric. A learned potential (PET-OMat) chose its cut and starting positions, from which r²SCAN relaxed it, with its middle held. A reconstruction may have been missed, and no other thickness was tried.", "The values leave out spin–orbit coupling.", "The remaining notes are on the crystal's structure and ground state.", "Without a U, r²SCAN can turn an insulating oxide or halide with moments into a metal.", "r²SCAN can give a metal moments that are too large, or that the real one lacks, and can choose the wrong order."], "caution": "Some of these results are doubtful; see the notes after them.", "structure": {"cell": {"a": 5.421, "b": 9.894, "c": 6.408}, "sites": [["Cu", "2a", 0, 0, 0], ["Cu", "4k", 0.25, 0.25, 0.7779], ["Sn", "2d", 0, 0, 0.5], ["F", "4g", 0, 0.1959, 0], ["F", "4h", 0, 0.2025, 0.5], ["F", "8l", 0.2506, 0.4827, 0.7221]], "relaxed_in": "r²SCAN", "starting_structure": "a calculated one from the Alexandria database", "slab": {"atoms": 60, "thickness_A": 10.3, "surface_cell": {"a": 8.39, "b": 9.89, "gamma": 90.0}}}, "values": {"surface_energy_J_per_m2": null, "work_function_eV": 5.91, "tensile_surface_stress_averaged_over_directions_N_per_m": 0.5, "outer_atoms_move_out_from_slab_middle_A": {"F": 0.0}, "moment_within_spheres_of_topmost_atoms_μB": {"Cu": 0.17}, "their_moment_within_spheres_in_the_crystal_μB": {"Cu": 0.26}}, "ground_state": {"method": "r²SCAN", "program": "dft", "energy_above_hull_meV_per_atom": 154, "magnetic_order": "ferromagnetic", "kind_of_order_is_decided_in_this_method": false}, "notes_on_the_results": {"notes": ["Relaxed in a learned potential, the crystal would itself distort in this face's cell. That may have lowered the surface energy by up to 0.05 J/m², so it isn't given as a value. The slab's free planes may have distorted too, so its other values are less sure.", "The atoms of so soft a crystal can stay where the learned potential left them, with forces under the limit, so the outer atoms' moves are unsure.", "Another cut of this face, which the learned potential puts about as low or lower, wasn't calculated to the end or failed a check.", "The remaining notes are on the crystal's structure and ground state.", "The magnetic order is undecided, since the lowest states are too close to rank with confidence."]}, "run_times": {"this_property": ["The learned potential PET-OMat, first guess at the structure, which DFT may not use (12 atoms): 13 s on 4 vCPUs (AMD EPYC).", "The learned potential PET-OMat, screening and relaxations of candidate slabs, 3 runs (at most 96 atoms): from 2.3 min (1 face) to 11 min (13 faces) on 16 vCPUs (AMD EPYC), summing to 16 min.", "r²SCAN relaxation in a fixed cell, 5 runs (spin-polarised, cell with vacuum): from 2.9 min (60 atoms, 20 k-points, 6 steps) to 7.3 min (72 atoms, 21 k-points, 7 steps) on 16 vCPUs, summing to 24 min.", "r²SCAN single point, 9 runs (spin-polarised): from 69 s (24 atoms, 660 k-points) to 6.3 min (72 atoms, 50 k-points, cell with vacuum) on 16 vCPUs, summing to 27 min.", "Together these used 18 vCPU-hours.", "These runs were for 5 cuts of its faces together."]}}